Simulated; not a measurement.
{"formula": "Ir3Ge7", "space_group": "Im-3m", "property": "surface energy and work function", "of": {"face": "(2 1 1)", "termination": "half a plane of Ge, with 2 Ge at 0.89 Å beneath it as cut"}, "method": {"name": "r²SCAN on a slab", "program": "dft", "known_error": "In our r²SCAN tests, work functions were 0.2 eV too low on average and up to 0.7 (37 faces of 16 crystals), and five elements' mean surface energies within 21% of measurement; compounds' are untested."}, "notes": ["The surface stress is rough: in our test on one face of a metal, it went from 0.8 to 1.9 N/m with the mesh and the thickness.", "The cut leaves half of one plane on each side, and a face that ends in a whole plane can have very different values.", "The cut breaks 15.1 Ir–Ge (2.55 to 2.58 Å), 8.6 Ge–Ge (2.49 to 2.91 Å) and 1.1 Ir–Ir (2.79 Å) bonds per nm², for the two new faces together.", "The slab is bare and stoichiometric. A learned potential (PET-OMat) chose its cut and starting positions, from which r²SCAN relaxed it. A reconstruction may have been missed, and no other thickness was tried.", "The values leave out spin–orbit coupling."], "caution": "Some of these results are doubtful; see the notes after them.", "values": {"surface_energy_J_per_m2": 0.94, "work_function_eV": 4.71, "tensile_surface_stress_averaged_over_directions_N_per_m": 0.6, "outer_atoms_move_out_from_slab_middle_A": {"Ge": {"least": -0.16, "greatest": 0.16}}}, "structure": {"cell": {"a": 8.704}, "sites": [["Ir", "12e", 0.3398, 0, 0], ["Ge", "12d", 0.25, 0, 0.5], ["Ge", "16f", 0.1673, 0.1673, 0.1673]], "relaxed_in": "r²SCAN", "starting_structure": "a calculated one from the Materials Project", "slab": {"atoms": 60, "thickness_A": 10.7, "surface_cell": {"a": 7.54, "b": 12.31, "gamma": 90.0}}}, "ground_state": {"method": "r²SCAN", "program": "dft", "energy_above_hull_meV_per_atom": 10, "magnetic_order": "none"}, "notes_on_the_results": {"notes": ["Relaxing moves Ge atoms by up to 1.1 Å, so the values are of a face that has rearranged, and may no longer end as it was cut.", "Another cut of this face gives 1.06 J/m², as the mean of its two sides.", "The remaining notes are on the crystal's structure and ground state.", "Spin–orbit coupling takes the ground state's density of states at the Fermi level from 0.07 to 0.13 per eV per atom."]}, "run_times": {"this_property": ["The learned potential PET-OMat, first guess at the structure, which DFT may not use (20 atoms): 8 s on 4 vCPUs (AMD EPYC).", "The learned potential PET-OMat, screening and relaxations of candidate slabs, 4 runs (at most 112 atoms): from 60 s (1 face) to 4.5 min (7 faces) on 16 vCPUs (AMD EPYC), summing to 8.1 min.", "r²SCAN relaxation in a fixed cell, 6 runs (cell with vacuum): from 43 s (40 atoms, 25 k-points, 8 steps) to 3.2 min (60 atoms, 15 k-points, 10 steps) on 16 vCPUs (AMD EPYC), summing to 11 min.", "r²SCAN single point, 9 runs: from 35 s (40 atoms, 64 k-points, cell with vacuum) to 2.7 min (20 atoms, 760 k-points) on 16 vCPUs, summing to 15 min.", "Together these used 8.9 vCPU-hours.", "These runs were for 6 cuts of its faces together."]}}